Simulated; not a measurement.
{"film": "Mo5Si3", "face": "Mo₅Si₃(110)", "precursor": "MoO2Cl2", "co_reactants": ["Si2H6"], "about": "A calculated cycle of thermal atomic layer deposition (ALD), in growth on one face of the film itself, so it says nothing of nucleation on another material. Its values are calculated, and use a measurement only where they say so. The precursor and the process may never have been tried, and volatility wasn't calculated. * marks an adsorbed species, (g) a gas and (s) a solid. Formulas show which atoms are joined, and no multiple bonds.", "caveat": "In rev-vdW-DF2's tests of this slab with Cl, CO and an adatom, a finer k-mesh than the energies' moved an energy of adsorption by up to 0.01 eV (0.7%), a wider cell (where the site was the same) by 0.010 eV (0.5%), and more held layers by 0.11 eV (5.8%), where the percentages are of those energies' mean size.", "series": ["Thermal ALD on Mo₅Si₃(110) with Si2H6, in which the metal's precursor changes", "Thermal ALD on Mo₅Si₃(110) from MoO2Cl2, in which the co-reactant changes", "Thermal ALD from MoO2Cl2 and Si2H6, in which the film or its face changes"], "conditions": "MoO2Cl2 at 10 Pa for 2 s, then Si2H6 at 100 Pa for 10 s, each followed by 5 s in vacuum.", "method": {"slab": "The slab was cut from the crystal at rev-vdW-DF2's lattice (a = 9.661, c = 4.905 Å), and is 6.8 Å thick, with its lowest 39% of atoms held and Si outermost. In rev-vdW-DF2 it had the lowest surface energy of 18 endings of 3 low-index faces that aren't polar, each in its smallest cell, at chemical potentials midway between those of the film's equilibria with its two neighbouring solids.", "dft": "Plane-wave PAW DFT in our DFT code. Each adsorbed fragment and each step was calculated alone on a slab about 11 to 14 Å wide. Learned potentials proposed poses and paths, and rev-vdW-DF2 gave the structures and the adsorbates' harmonic vibrations. r²SCAN+rVV10, optB88-vdW and RPBE are single points on those. optB88-vdW is close kin to rev-vdW-DF2, so their agreement shows little. RPBE has no dispersion, and can leave a molecule unbound on those structures, which acts as a false barrier to its landing, so its kinetics means little for bulky precursors.", "network": "The steps were listed by rule: the loss of each ligand, the scissions of small fragments, chosen transfers of H and of ligands, and the ways to volatile products. A step outside that list may be faster. A metal complex or silane that any of our cycles doses is taken only in the pose in which it lands, even where a step makes it on the face. Some have a form that is lower by 0.2 to about 2 eV, so such a step can be far too slow.", "rates": "Harmonic transition-state theory, on the adsorbates' own modes less a saddle's lowest, with those under 50 cm⁻¹ raised to that, and ideal gases with their full entropy. There's no tunnelling, and equivalent paths count once. Diffusion and a molecule's landing in its adsorbed state are assumed to have no barrier. An atom joins or leaves a solid, with no barrier, as a bare adatom. On a flat face a lone one usually lies well above the solid, so the last ligand may leave more easily at a real step or island. A metal atom can also do so with one of the face's O, as at a kink, and in a further run with one halogen. Either can give etching, which may or may not be real. Where DFT's layers of a compound film's own elements, or of Al or Zn, gather into islands, atoms also pass straight between those and the solids, which can speed etching as well as growth, though a step's values are a lone adatom's. Other atoms first have to leave theirs.", "simulation": "Our own mean-field rate equations, with 15 sites a nm² and nothing fitted to measurements, ran from the clean face for up to 100 cycles. Residues can go on building up for thousands, so even a growth that isn't marked as still changing may later fall, or stop. By-products never return, one with a metal, Si or B but no C or H leaves no faster than its vapour pressure in that functional allows (where it isn't also a reactant, and the calculated solids and 100 Pa of O2 can make it up; RPBE's is often many powers of ten above the others', and can give false etching), and the face keeps its structure. In a cycle, residues stay on top and block the face, and a solid that their chemical potentials favour is only noted. The precursor was also run by itself, on the steps that all its cycles on this face share, and once more with its metal's carbides, nitrides, oxides and phosphides free to grow and one atomic layer of the film within reach. Any carbon of its own can also become graphite, with no barrier, in a third such run, and in no other. In those three its own O, and its N except on a nitride, are crowded as its other fragments are. No other solid has a surface of its own, so the model can miss the growth of an oxide that ends a real window. The cycles ended sooner only where they repeated exactly, or were very slow to integrate. Any others are marked as still changing if their deposit varied by over 5% plus 0.005 atoms a nm² in the last 30, unless they swing. A swing's mean can depend on the time steps. The metal and each calculated compound of the film's two elements can grow, with no barrier to nucleation or to mixing, though a bare metal atom reaches a compound only through its pure solid, and one atomic layer of the earlier film can react in each cycle, or in the whole of a reactant's run by itself. Many windows rest on that depth. Si or B that nothing takes up stays adsorbed, so its dose limits itself by assumption. Bare foreign adatoms that are under 1e-20 a site name no solid, unless the face also holds islands of them, or bare carbon chains.", "crowding": "A fragment's binding weakens as in DFT's layers of it, or of one with the same two or more atoms other than H, and steeply beyond the densest, which a small cell can make too sharp for a large ligand. Any other, and NH3, is raised by the layer's spreading pressure times its van der Waals footprint, and if it's volatile by at most its binding. Any attraction in DFT's layers is left out, unless single atoms gather into islands. A gas with a calculated vapour pressure counts as volatile above 1e-4 Pa, a sharp switch that can itself start or stop the growth. Only this cycle's own layers lend their curves, so another cycle on this face may crowd the same fragment differently. A molecule that may lie on top of the layer takes almost no room, so one that evaporates slowly can pile up past a layer. A metal complex's saddle is raised as its reactants are, and any other by the mean of its two sides. There are no hydrogen bonds between unlike species, so NH3 and H2O are hindered too much. In 5678 of our rev-vdW-DF2 calculations of a fragment or a saddle in a layer of another, made after this rule was chosen, the mean rise was 0.52 eV, and 0.80 eV by this rule, whose mean error was 0.50 eV (77% of the rises' mean size). 40% of those layers were of O, CO, Cl or F, and 75% on pure metals. A full layer can jam, since a step's products need their whole size in it, which can give a false lack of growth. Growth can be very sensitive to those sizes: making one residue 7% smaller cut one cycle's a hundredfold, and giving fragments that differ only in H their own sizes, in place of one, moved some onsets by over 200 K, in several functionals alike. The model also assumes that H crowds only H, that bare metal atoms crowd only each other, that a co-reactant's own O, N, halogen, Si, B, Al or Zn species crowd only each other (but for O beside a halide or oxide precursor), and that all the rest crowd each other. In DFT's layers those groups do crowd each other. The assumption stands in for a real layer's defects and for reactions on top of it, so the groups' amounts can add up to more than a real face holds. One further run has a single group."}, "checks_against_measurements": ["This model missed our pass mark against published processes (70% of each outcome right, and temperatures within 50 K, better than guessing their median and 75% in order). So did an earlier version, whose cases guided its changes. It ran at its own doses, on flat faces, and is fitted to no case, but wasn't built blind to any. Growth counted, self-limited or not, at any temperature that the paper tried, unless one foreign solid stayed favoured. The figures are rev-vdW-DF2's. Its new cases are too few for a pass. Of 6 processes that grew the metal, it grew it in 3, but all of those are just old cases with one more dose. In 6 that grew an oxide or a nitride, it grew no metal, but nothing else either. For 7 precursors, its temperatures of decomposition were a mean 219 K from the published ones (42% of the absolute temperature; +162 K with its sign), or 120 K (23%; +40 K) if their carbon can become graphite, against 85 K for guessing their median. Many of the published ones are only upper bounds, and one is disputed. On the old cases, which are no test of the changes, it grew the metal in 19 of the 24 that did (RPBE in 4, and rev-vdW-DF2 in 2 if every adsorbate crowds every other), and wrongly in 3 of the 11 that didn't. It was off by 78 K (16%; +58 K) in 18 lowest reported temperatures of growth, against 47 K for guessing, and by 267 K (50%; +255 K) in 8 of decomposition, or 126 K (24%; +37 K) with graphite, against 86 K. Temperatures outside 50 to 650 °C count as those ends, and without graphite 9 of the 15 precursors didn't decompose below 650 °C. Most of the processes that grew the metal burn the ligands of Ru, Rh or Ir, and none confirms the model's growth from a chloride, or of a silicide or an aluminide.", "The model also missed our pass mark on published processes for Co, Cu, Ni, Pt, W and four nitrides, with no silicide or aluminide among them. They were listed beforehand, but the model was then changed after runs on closely related cycles, and a few weren't calculated. In rev-vdW-DF2 it grew the metal in 13 of 15 that did (7 if every adsorbate crowds every other, and 4 in RPBE), though two of those were only a Cu precursor's own decomposition. The count stayed at 13 until more of nitrogen's steps were added, which made it 14, but that came after these results had been seen, so the gain is no test. It grew the metal in just 2 of 12 more that had been set aside as poorer tests. It grew a conducting nitride in 2 of 10 that did, and only from 450 °C. Of 28 that gave an oxide, another nitride or nothing, it wrongly grew the conductor in 11 (4 with that crowding), and nothing in 14. With O₂ or O₃ as the only co-reactant, all 12 processes of Co, Cu, Ni and W really gave oxides, but it gave the metal in 7. It was off by a mean 122 K (23% of the absolute temperature; +89 K with its sign) in 11 lowest reported temperatures of growth, most of all on the nitrides, against 79 K for guessing their median. In 11 temperatures of decomposition, many only bounds and none on Cu or Ni, it was off by 264 K (51%; +264 K), or 135 K (26%; +84 K) with graphite, against 66 K. Those figures count as 650 °C the 2 that didn't grow below that, and the 7 that didn't decompose (1 with graphite).", "Against the tabulated enthalpies of 26 whole reactions of 12 precursors (halides, carbonyls and RuO₄), for each molecule of precursor, the mean absolute error was 1.57 eV (47% of the mean size) in rev-vdW-DF2, 1.59 (47%) in r²SCAN+rVV10, 1.94 (57%) in optB88-vdW and 1.76 (52%) in RPBE. Every one was too far uphill in every method, so the methods' spread doesn't show this error. VASP repeated three of them in all but RPBE, and was a further 0.05 to 0.36 eV uphill (2% to 13% of the error). In rev-vdW-DF2, 93 differences between them of over 0.3 eV (5.1 on average) were 15% off, and 95% had the right sign. So rev-vdW-DF2 missed our pass mark (0.5 eV and 15%). For 3 that burn two precursors' ligands, the mean absolute error was 5.53 eV (8.9% of the mean size) in rev-vdW-DF2, 4.46 (7.1%) in r²SCAN+rVV10, 5.67 (9.1%) in optB88-vdW and 4.88 (7.8%) in RPBE. So rev-vdW-DF2 missed our pass mark (the same).", "Against 15 barriers of small molecules on Ru, Rh, Ir and NiAl, derived from measurements (three are those of functionals that match molecular beams, one of them RPBE), the mean absolute error was 0.41 eV (46% of the mean size) in rev-vdW-DF2, 0.50 (55%) in r²SCAN+rVV10, 0.35 (39%) in optB88-vdW and 0.16 (18%) in RPBE. On average rev-vdW-DF2 put the 7 from the gas 0.56 eV (77%) too low, the 5 splittings on the surface 0.29 eV (31%) too low and the 3 recombinations 0.28 eV (22%) too high. In rev-vdW-DF2, 29 differences between them of over 0.2 eV (0.87 on average) were 58% off, and 86% had the right sign. So rev-vdW-DF2 missed our pass mark (0.2 eV and 25%, with differences under 50% off and 85% right in sign). RPBE met it. Trends between faces are barely tested. No measured case had a halogen, a precursor or a large ligand, or was on Mo or a silicide.", "Against 9 binding energies of H, O and small molecules on Ru, Rh and Ir, derived from measurements, the mean absolute error was 0.33 eV (29% of the mean size) in rev-vdW-DF2, 0.49 (43%) in r²SCAN+rVV10, 0.33 (29%) in optB88-vdW and 0.29 (25%) in RPBE. In rev-vdW-DF2, all of them were too strong. RPBE's error is mostly that of NH₃ and two alkanes, which it binds too weakly or not at all. In rev-vdW-DF2, 7 differences between them of over 0.2 eV (0.61 on average) were 25% off, and 100% had the right sign. So rev-vdW-DF2 missed our pass mark (0.2 eV and 25%, with differences under 50% off and 85% right in sign). Trends between faces are barely tested. No measured case had a halogen, a precursor or a large ligand, or was on Mo or a compound."], "this_network": {"fragments": 47, "steps": {"with a saddle": 63, "with no saddle on their lowest proposed path": 2, "with an estimated top": 7, "dropped, since a fragment of theirs falls apart by itself": 2}, "layers": 9}, "how_steps_are_given": "Each functional's list is the reaction energy and the barrier (electronic, in eV), and log10 of the rate constant per second at 200, 300 and 400 °C. All are for the bare face, and count from reactants that lie apart, so crowding changes them. A rate is the constant times each reactant's coverage, and a landing's is for one site at its dose's pressure. The bonds and the prefactor are rev-vdW-DF2's, and the prefactor goes with the electronic barrier at 300 °C. The lists of fastest steps rank only scissions, chosen transfers and desorption, and not additions or most other reverse steps, which may be faster.", "cycle": {"simulation": "rev-vdW-DF2's at 575 °C", "outcome": "self-limited growth, off the film's composition, with solid SiO2 favoured", "its last cycle's balance for each Mo atom, to two figures, without traces but with side reactions, which an endless supply of gas can make huge": "1.6 MoO2Cl2(g) + 2.8 Si2H6(g) → MoSi2(s) + 0.055 MoOCl3(g) + 0.51 MoOCl2(g) + 0.97 SiCl2(g) + 2.6 SiO(g) + 8.3 H2(g)", "route": "One closed route along that cycle's net flows, for one unit of MoSi2. Others run beside it, so its net reaction needn't be the balance.", "net": {"reaction": "MoO2Cl2(g) + 5/2 Si2H6(g) → MoSi2(s) + SiCl2(g) + 2 SiO(g) + 15/2 H2(g)", "electronic energy, and free energy at 200, 300 and 400 °C with each gas at 1 bar, in eV": {"rev-vdW-DF2": [0.83, -3.32, -4.1, -4.88], "r²SCAN+rVV10": [1.76, -2.39, -3.17, -3.96], "optB88-vdW": [1.34, -2.81, -3.59, -4.38], "RPBE": [1.68, -2.47, -3.25, -4.04]}, "agreement": "The functionals agree on the sign at 300 °C, where they differ by up to 0.93 eV, or 26% of its mean size.", "by_other_methods": {"about": "Enthalpy at 298 K, partly from measurement. The gases and the solid's free atoms are in each method, in Gaussians, with rev-vdW-DF2's vibrations. The atoms condense by their elements' measured enthalpies of sublimation (CRC Handbook, 2000), and a compound forms from its elements in rev-vdW-DF2. It has no spin–orbit coupling, whose lowering of a heavy atom would put deposition further downhill. No rate or simulation uses it. Against the tabulated enthalpies of 12 reductions of gaseous halides and oxides by H₂, the mean absolute error was 0.46 eV (20% of the mean size) in ωB97M-V, 0.55 (23%) in ωB97M(2) and 0.35 (15%) in CCSD(T). So ωB97M-V missed our pass mark (0.5 eV and 15%). On the 26 reactions by which the slabs' methods were checked, the mean absolute error was 0.72 eV (21% of the mean size) in ωB97M-V, 0.85 (25%) in ωB97M(2) and 0.32 (9.4%) in CCSD(T). On the 3 that burn ligands, the mean absolute error was 1.68 eV (2.7% of the mean size) in ωB97M-V, 1.68 (2.7%) in ωB97M(2) and 0.32 (2.1%) in CCSD(T) (on the 1 that gave a value). No scored case had Rh or Ir.", "enthalpy_at_25_°C_eV": {"CCSD(T)": -0.59, "ωB97M-V": -0.99, "ωB97M(2)": -0.08}}}, "doses": [{"dose": "MoO2Cl2", "sum": "MoO2Cl2(g) + 3 Si* → MoSi2(s) + SiCl2(g) + 2 O*", "steps": [{"step": "MoO2Cl2(g) → MoO2Cl2*", "rev-vdW-DF2": [-2.66, 0.0, 3.8, 3.7, 3.7], "r²SCAN+rVV10": [-3.02, 0.0, 3.8, 3.7, 3.7], "optB88-vdW": [-2.56, 0.0, 3.8, 3.7, 3.7], "RPBE": [-0.7, 0.0, 3.8, 3.3, 2.5]}, {"step": "MoO2Cl2* → MoO2Cl* + Cl*, with no saddle by assumption", "note": "Many starts of MoO2Cl2* fell apart as they relaxed on the learned potential PET-MAD, so the simulation lets it split and rejoin with no saddle, beside any path that has one. DFT didn't test that.", "reaction_energy_eV": {"rev-vdW-DF2": -0.79, "r²SCAN+rVV10": -0.76, "optB88-vdW": -0.82, "RPBE": -0.85}}, {"step": "MoO2Cl* → MoOCl* + O*", "rev-vdW-DF2": [-0.35, 0.42, 9.6, 10.4, 10.9], "r²SCAN+rVV10": [-0.39, 0.48, 8.9, 9.8, 10.4], "optB88-vdW": [-0.36, 0.37, 10.1, 10.8, 11.2], "RPBE": [-0.32, 0.12, 12.7, 12.9, 13.1], "bonds_at_the_saddle": "Mo–O 2.73 Å", "log10_prefactor": 14.0}, {"step": "MoOCl* → MoO* + Cl*", "note": "Its lowest proposed path only rose, with no saddle, so the barrier is a lower bound for that path.", "rev-vdW-DF2": [0.12, 0.19, 10.5, 10.9, 11.1], "r²SCAN+rVV10": [0.19, 0.21, 10.4, 10.7, 11.0], "optB88-vdW": [0.1, 0.17, 10.7, 11.0, 11.3], "RPBE": [-0.26, 0.14, 11.1, 11.3, 11.5], "log10_prefactor": 12.6}, {"step": "MoO* → Mo(s) + O*, as at a kink, with no saddle by assumption", "reaction_energy_eV": {"rev-vdW-DF2": -1.42, "r²SCAN+rVV10": -1.5, "optB88-vdW": -1.4, "RPBE": -0.92}}, {"step": "1/2 Mo(s) + Si* → 1/2 MoSi2(s)", "times": "2", "reaction_energy_eV": {"rev-vdW-DF2": -0.9, "r²SCAN+rVV10": -0.98, "optB88-vdW": -0.83, "RPBE": -0.88}}, {"step": "Cl* + Si* → SiCl*", "rev-vdW-DF2": [0.14, 1.08, 1.7, 3.7, 5.1], "r²SCAN+rVV10": [0.13, 1.22, 0.1, 2.4, 4.0], "optB88-vdW": [0.09, 1.03, 2.2, 4.1, 5.4], "RPBE": [-0.01, 0.91, 3.4, 5.1, 6.3], "bonds_at_the_saddle": "Si–Cl 2.17 Å", "log10_prefactor": 13.1}, {"step": "SiCl* + Cl* → SiCl2*", "rev-vdW-DF2": [0.33, 1.11, 1.0, 3.1, 4.5], "r²SCAN+rVV10": [0.36, 1.24, -0.3, 1.9, 3.6], "optB88-vdW": [0.3, 1.1, 1.1, 3.2, 4.6], "RPBE": [0.22, 1.1, 1.1, 3.1, 4.6], "bonds_at_the_saddle": "Si–Cl 3.04 Å", "log10_prefactor": 12.8}, {"step": "SiCl2* → SiCl2(g)", "rev-vdW-DF2": [2.56, 2.56, -9.5, -5.0, -1.8], "r²SCAN+rVV10": [2.89, 2.89, -12.9, -7.8, -4.2], "optB88-vdW": [2.55, 2.55, -9.4, -4.9, -1.7], "RPBE": [1.82, 1.82, -1.6, 1.6, 3.8], "log10_prefactor": 17.6}]}, {"dose": "Si2H6", "sum": "5/2 Si2H6(g) + 2 O* → 2 SiO(g) + 15/2 H2(g) + 3 Si*", "steps": [{"step": "Si2H6(g) → SiH3SiH2* + H*", "times": "5/2", "note": "No minimum was found for Si2H6*, whose pieces stand for it.", "rev-vdW-DF2": [-2.02, 0.0, 5.0, 5.0, 4.9], "r²SCAN+rVV10": [-2.23, 0.0, 5.0, 5.0, 4.9], "optB88-vdW": [-1.83, 0.0, 5.0, 5.0, 4.9], "RPBE": [-1.02, 0.0, 5.0, 5.0, 4.9]}, {"step": "SiH3SiH2* → SiH2* + SiH3*", "times": "5/2", "rev-vdW-DF2": [-0.72, 0.34, 9.3, 9.9, 10.3], "r²SCAN+rVV10": [-0.66, 0.38, 8.9, 9.5, 10.0], "optB88-vdW": [-0.79, 0.44, 8.2, 9.0, 9.5], "RPBE": [-0.7, 0.49, 7.6, 8.5, 9.1], "bonds_at_the_saddle": "Si–Si 3.86 Å", "log10_prefactor": 12.8}, {"step": "SiH3* → SiH2* + H*", "times": "5/2", "rev-vdW-DF2": [0.0, 0.61, 6.9, 7.9, 8.7], "r²SCAN+rVV10": [0.0, 0.59, 7.1, 8.1, 8.8], "optB88-vdW": [0.0, 0.64, 6.5, 7.6, 8.4], "RPBE": [0.01, 0.56, 7.4, 8.3, 9.0], "bonds_at_the_saddle": "Si–H 1.83 Å", "log10_prefactor": 13.3}, {"step": "SiH2* → SiH* + H*", "times": "5", "rev-vdW-DF2": [-0.3, 0.32, 9.5, 10.0, 10.4], "r²SCAN+rVV10": [-0.38, 0.19, 10.9, 11.2, 11.4], "optB88-vdW": [-0.24, 0.39, 8.8, 9.4, 9.9], "RPBE": [-0.25, 0.24, 10.3, 10.7, 10.9], "bonds_at_the_saddle": "Si–H 1.88 Å", "log10_prefactor": 12.8}, {"step": "SiH* → Si* + H*", "times": "5", "rev-vdW-DF2": [0.0, 0.35, 9.8, 10.4, 10.8], "r²SCAN+rVV10": [0.0, 0.4, 9.2, 9.9, 10.4], "optB88-vdW": [0.08, 0.36, 9.7, 10.3, 10.7], "RPBE": [-0.04, 0.26, 10.7, 11.2, 11.5], "bonds_at_the_saddle": "Si–H 2.01 Å", "log10_prefactor": 13.5}, {"step": "Si* + O* → SiO*", "times": "2", "rev-vdW-DF2": [0.19, 0.59, 6.7, 7.8, 8.6], "r²SCAN+rVV10": [0.29, 0.74, 5.2, 6.5, 7.5], "optB88-vdW": [0.12, 0.58, 6.9, 8.0, 8.7], "RPBE": [0.26, 0.59, 6.8, 7.8, 8.6], "bonds_at_the_saddle": "O–Si 2.30 Å", "log10_prefactor": 13.0}, {"step": "SiO* → SiO(g)", "times": "2", "rev-vdW-DF2": [2.32, 2.32, -7.3, -3.2, -0.3], "r²SCAN+rVV10": [2.62, 2.62, -10.6, -5.8, -2.6], "optB88-vdW": [2.24, 2.24, -6.5, -2.5, 0.3], "RPBE": [1.66, 1.66, -0.3, 2.6, 4.7], "log10_prefactor": 17.2}, {"step": "2 H* → H2*", "times": "15/2", "note": "Its top is the highest of several saddles.", "rev-vdW-DF2": [1.01, 1.18, 2.1, 4.3, 6.0], "r²SCAN+rVV10": [1.17, 1.29, 0.9, 3.4, 5.2], "optB88-vdW": [0.96, 1.14, 2.5, 4.7, 6.3], "RPBE": [0.86, 1.11, 2.8, 5.0, 6.5], "bonds_at_the_saddle": "H–H 0.76 Å", "log10_prefactor": 14.8}, {"step": "H2* → H2(g)", "times": "15/2", "rev-vdW-DF2": [0.06, 0.06, 11.4, 11.4, 11.3], "r²SCAN+rVV10": [0.05, 0.05, 11.5, 11.4, 11.4], "optB88-vdW": [0.07, 0.07, 11.3, 11.2, 11.2], "RPBE": [-0.01, 0.0, 12.2, 12.0, 11.8], "log10_prefactor": 11.9}]}]}, "competing_reactions": {"fastest_steps_of_each_reactant_and_ligand": {"MoO2Cl2*": [{"step": "MoO2Cl2* → MoO2Cl* + Cl*, with no saddle by assumption", "values": "as above"}, {"step": "MoO2Cl2* → MoOCl2* + O*", "rev-vdW-DF2": [-1.0, 0.25, 10.5, 10.9, 11.2], "r²SCAN+rVV10": [-1.06, 0.26, 10.3, 10.8, 11.1], "optB88-vdW": [-1.01, 0.18, 11.1, 11.5, 11.7], "RPBE": [-1.0, 0.02, 12.9, 12.9, 12.9], "bonds_at_the_saddle": "Mo–O 2.71 Å", "log10_prefactor": 13.1}, {"step": "MoO2Cl2* + Si* → MoO2Cl* + SiCl*", "rev-vdW-DF2": [-0.64, 0.53, 8.5, 9.5, 10.1], "r²SCAN+rVV10": [-0.62, 0.66, 7.0, 8.3, 9.1], "optB88-vdW": [-0.73, 0.4, 9.9, 10.6, 11.1], "RPBE": [-0.87, 0.12, 12.8, 13.1, 13.1], "bonds_at_the_saddle": "Mo–Cl 4.17 Å, Cl–Si 2.16 Å", "log10_prefactor": 14.1}, {"step": "MoO2Cl2* → MoO2Cl2(g)", "rev-vdW-DF2": [2.66, 2.66, -8.5, -3.7, -0.4], "r²SCAN+rVV10": [3.02, 3.02, -12.3, -6.9, -3.1], "optB88-vdW": [2.56, 2.56, -7.5, -2.9, 0.3], "RPBE": [0.7, 0.7, 12.4, 13.1, 13.1], "log10_prefactor": 19.7}]}, "the_precursor_alone": {"about": "One dose and purge of the precursor on the clean face at 400 °C, in rev-vdW-DF2's simulation.", "gases_given_off_less_taken_up_per_nm2": {"MoO2Cl2(g)": -15, "MoOCl3(g)": 9.7, "MoCl4(g)": 0.076, "SiCl2(g)": 0.02, "MoOCl2(g)": 0.018}, "left_on_each_nm2": {"O*": 20, "SiCl2*": 0.14}, "one_of_its_routes": "1/12 Mo5Si3(s) + MoO2Cl2(g) → 1/4 Mo3Si(s) + 2/3 MoOCl3(g) + 4/3 O*", "steps": [{"step": "MoO2Cl2(g) → MoO2Cl2*", "values": "as above"}, {"step": "MoO2Cl2* → MoOCl2* + O*", "times": "2/3", "values": "as above"}, {"step": "MoO2Cl2* → MoO2Cl* + Cl*, with no saddle by assumption", "times": "1/3", "values": "as above"}, {"step": "MoO2Cl* → MoOCl* + O*", "times": "1/3", "values": "as above"}, {"step": "MoOCl* → MoO* + Cl*", "times": "1/3", "values": "as above"}, {"step": "MoOCl2* + Cl* → MoOCl3*", "times": "2/3", "rev-vdW-DF2": [0.74, 0.92, 3.3, 5.0, 6.2], "r²SCAN+rVV10": [0.8, 0.99, 2.6, 4.4, 5.7], "optB88-vdW": [0.72, 0.89, 3.7, 5.3, 6.5], "RPBE": [0.57, 0.72, 5.5, 6.8, 7.7], "bonds_at_the_saddle": "Mo–Cl 3.33 Å", "log10_prefactor": 13.1}, {"step": "MoOCl3* → MoOCl3(g)", "times": "2/3", "rev-vdW-DF2": [3.43, 3.43, -16.0, -9.8, -5.5], "r²SCAN+rVV10": [3.58, 3.58, -17.6, -11.2, -6.6], "optB88-vdW": [3.34, 3.34, -15.0, -9.0, -4.8], "RPBE": [1.63, 1.63, 3.2, 6.0, 8.0], "log10_prefactor": 20.3}, {"step": "MoO* → Mo(s) + O*, as at a kink, with no saddle by assumption", "times": "1/3", "values": "as above"}, {"step": "3/4 Mo5Si3(s) → 5/4 Mo3Si(s) + Si*", "times": "1/5", "reaction_energy_eV": {"rev-vdW-DF2": 0.93, "r²SCAN+rVV10": 1.01, "optB88-vdW": 0.9, "RPBE": 0.94}}, {"step": "5/3 Mo(s) + Si* → 1/3 Mo5Si3(s)", "times": "1/5", "reaction_energy_eV": {"rev-vdW-DF2": -1.21, "r²SCAN+rVV10": -1.34, "optB88-vdW": -1.14, "RPBE": -1.21}}]}, "by_thermodynamics": {"about": "Each reactant's most favourable overall reaction by itself or with the film, whatever its rate, among the calculated solids and this network's gases, by rev-vdW-DF2's free energy at 300 °C.", "MoO2Cl2": {"reaction": "11/8 Mo5Si3(s) + MoO2Cl2(g) → 21/8 Mo3Si(s) + SiO2(s) + 1/2 SiCl4(g)", "electronic energy, and free energy at 200, 300 and 400 °C with each gas at 1 bar, in eV": {"rev-vdW-DF2": [-3.89, -3.12, -2.97, -2.83], "r²SCAN+rVV10": [-4.5, -3.73, -3.59, -3.44], "optB88-vdW": [-4.11, -3.34, -3.2, -3.05], "RPBE": [-2.76, -2.0, -1.85, -1.71]}, "agreement": "The functionals agree on the sign at 300 °C, where they differ by up to 1.74 eV, or 60% of its mean size."}, "Si2H6": {"reaction": "2/7 Mo5Si3(s) + Si2H6(g) → 10/7 MoSi2(s) + 3 H2(g)", "electronic energy, and free energy at 200, 300 and 400 °C with each gas at 1 bar, in eV": {"rev-vdW-DF2": [-1.66, -2.59, -2.76, -2.93], "r²SCAN+rVV10": [-1.66, -2.59, -2.76, -2.93], "optB88-vdW": [-1.24, -2.17, -2.34, -2.52], "RPBE": [-1.24, -2.17, -2.34, -2.51]}, "agreement": "The functionals agree on the sign at 300 °C, where they differ by up to 0.42 eV, or 16% of its mean size."}}, "decomposition_in_the_gas": {"method": "Single points in Gaussian bases in our DFT code, on PBE0-D3(BJ) structures, for the single steps that a search with the learned potential OrbMol-v2 found likeliest. Saddles have transition-state theory's rates, and bonds that break without one a ceiling, from rejoining at every collision. The rates are for 10 Pa of the vapour in 100 Pa of N2, and are forward ones alone, so less is lost where the products rejoin. Surfaces, chains and routes of several steps aren't counted, and can be far faster. Against 5 measured rates of silanes' and aluminium alkyls' eliminations at high pressure, the rates were off by a mean factor of 18.1 in ωB97M-V, 19.8 in PBE0-D3(BJ) and 86.0 in r²SCAN-D4. As free-energy barriers, in ωB97M-V, 8 differences between them of over 0.2 eV (0.68 on average) were 29% off, and 100% had the right sign. So ωB97M-V missed our pass mark (tenfold, with differences under 50% off and 85% right in sign). No transition metal's rate was checked, nor the slowing at low pressure. These rates aren't in the simulation.", "MoO2Cl2": {"fastest_at_400_°C": "MoO2Cl2 → MoO2Cl + Cl", "log10 of a ceiling on the calculated channels' forward rate per second at 200, 300 and 400 °C": {"ωB97M-V": [-27.8, -20.4, -15.4], "PBE0-D3(BJ)": [-28.8, -21.3, -16.1], "r²SCAN-D4": [-30.6, -22.7, -17.2], "ωB97M(2)": [-29.0, -21.4, -16.2], "CCSD(T)": [-27.8, -20.5, -15.4]}}, "Si2H6": {"fastest_at_400_°C": "Si2H6 → SiH4 + SiH2", "doubts": ["Some of these results are doubtful; see the notes after them."], "log10 of the calculated channels' forward rate per second at 200, 300 and 400 °C": {"ωB97M-V": [-7.6, -3.8, -1.2], "PBE0-D3(BJ)": [-9.8, -5.4, -2.5], "r²SCAN-D4": [-9.9, -5.5, -2.6], "ωB97M(2)": [-8.0, -4.1, -1.5], "CCSD(T)": [-8.0, -4.1, -1.5]}, "notes_on_the_results": {"doubts": ["This molecule is one of the check's. At 327 °C and high pressure, ωB97M-V's rate for single molecules is 25 times too fast."]}}}}, "simulated_growth": {"about": "Simulated every 25 °C. Growth is the metal's atoms a nm² in the last cycle, and counts from 0.15. It's unlimited, as in chemical vapour deposition, if it's over 30 or if a dose of the precursor by itself still deposits over a quarter as much after 200 to 1,900 s of it, on the shared steps, which lack any traps or routes that this cycle's add. That deposit may then still be changing, by tenfold or more. What one reactant deposits otherwise is named at about that share, and etching is a net loss of the metal. Such rates assume an endless supply of gas. Self-limited growth needn't be saturated, since the cycle may clear the residues that stop a reactant by itself. A window is where growth is self-limited, the metal's share of the deposit is within 9 at.% of the film's, the precursor doesn't go on depositing with its residues, and no foreign solid is named. One is named only if it's favoured at the end of every dose (in unlimited growth, of the precursor's), among the elements and the incomplete set of compounds, nearly all binary, that were calculated. The face also has to hold over one atom a nm² of each of its foreign elements, even if only in whole ligands, so a solid may be favoured within a window too. Of several, the one that gains most for each of its atoms is named, though another may be more stable. Where the cycles swing, and no solid passes that test in all of them, one that passes it in over half of them is named. All four functionals put every checked deposition from a halide, a carbonyl or RuO4 too far uphill, by about half of its enthalpy's mean size, so a lack of growth, or etching, may be false even where they agree.", "doubt": "MoOCl2 or SiO leaves as fast as its vapour pressure in the model allows at 550 to 650 °C in rev-vdW-DF2; 350 °C in r²SCAN+rVV10; 550 to 650 °C in optB88-vdW; 425 to 550 °C in RPBE. That rate is an upper bound, and the pressure can be several powers of ten off, so any etching, onset or end of growth there is unsure. Near or below the simulated amounts of O*, DFT's layers rebuild the face or react, so their saturation is unsure, and a real face may go on reacting.", "rev-vdW-DF2": {"outcomes": {"50 to 550 °C": "no growth of Mo5Si3, with solid SiO2 favoured", "575 to 650 °C": "self-limited growth, off the film's composition, with solid SiO2 favoured"}, "°C": [100, 150, 200, 250, 300, 350, 400], "Mo in a cycle": [0, 0.0088, 0, 0, 0, 0, 0], "Si in a cycle": [0, 0.018, 0, 0, 0, 0, 0], "Mo from the precursor alone": [0, 0.0065, 0, 0, 0, 0, 0], "still_changing_in_the_last_cycle": "175 °C", "earlier_cycles_that_did_grow_where_the_last_doesn't,_if_ten_or_more": {"200 °C": 14}, "where_the_layer_swings_from_cycle_to_cycle_so_that_the_last_ones'_mean_is_given": "625 °C", "at_400_°C_where_the_cycles_give_no_growth": {"left_on_each_nm2": {"O*": 20, "Si*": 18}}}, "r²SCAN+rVV10": {"outcomes": {"50 to 650 °C": "no growth of Mo5Si3, with solid SiO2 favoured"}, "°C": [100, 150, 200, 250, 300, 350, 400], "Mo in a cycle": [0, 0.015, 0, 0, 0, 0, 0], "Si in a cycle": [0, 0, 0, 0, 0, 0], "Mo from the precursor alone": [0, 0.0062, 0.018, 0, 0, 0, 0], "still_changing_in_the_last_cycle": "150 to 175 °C", "earlier_cycles_that_did_grow_where_the_last_doesn't,_if_ten_or_more": {"200 °C": 10}, "at_400_°C_where_the_cycles_give_no_growth": {"left_on_each_nm2": {"O*": 20, "Si*": 18}}}, "optB88-vdW": {"outcomes": {"50 to 575 °C": "no growth of Mo5Si3, with solid SiO2 favoured", "600 to 650 °C": "self-limited growth, off the film's composition, with solid SiO2 favoured"}, "°C": [100, 150, 200, 250, 300, 350, 400], "Mo in a cycle": [0, 0, 0, 0, 0, 0, 0], "Si in a cycle": [0, 0.0091, 0, 0, 0, 0, 0], "Mo from the precursor alone": [0, 0, 0, 0, 0, 0, 0], "still_changing_in_the_last_cycle": "175 °C", "earlier_cycles_that_did_grow_where_the_last_doesn't,_if_ten_or_more": {"200 °C": 12}, "where_the_layer_swings_from_cycle_to_cycle_so_that_the_last_ones'_mean_is_given": "575 °C", "at_400_°C_where_the_cycles_give_no_growth": {"left_on_each_nm2": {"O*": 20, "Si*": 15}}}, "RPBE": {"outcomes": {"50 to 425 °C": "no growth of Mo5Si3, with solid SiO2 favoured", "450 to 475 °C": "self-limited growth, off the film's composition, with solid SiO2 favoured", "500 to 525 °C": "self-limited growth, off the film's composition", "550 to 650 °C": "self-limited growth, off the film's composition; a dose converts or removes nearly all of the main solid within reach, so the amounts may depend on that assumed depth"}, "°C": [100, 150, 200, 250, 300, 350, 400], "Mo in a cycle": [0, 0, 0, 0, 0, 0, 0.011], "Si in a cycle": [0, 0, 0, 0, 0, 0, 0.023], "Mo from the precursor alone": [0, 0, 0, 0, 0, 0, 0], "at_400_°C_where_the_cycles_give_no_growth": {"left_on_each_nm2": {"Si*": 12, "O*": 9.7}, "most_limiting_step": "SiO* → SiO(g), in the dose and purge of Si2H6. Its barrier on the bare face is 1.66 eV. Made ten times faster both ways, it raises the growth a few cycles later from 0.011 to 0.17, the most of 10 tried that pile up no residue. Over the last 20 of 200 more cycles the mean growth is 0.21 with that haste, and 0.011 without. The gas's vapour pressure may be what limits it."}}, "rev-vdW-DF2, if every adsorbate crowds every other": {"50 to 575 °C": "no growth of Mo5Si3, with solid SiO2 favoured", "600 to 650 °C": "self-limited growth, off the film's composition, with solid SiO2 favoured"}, "rev-vdW-DF2, if a metal atom can join or leave the film with one halogen, as at a kink": {"50 to 550 °C": "no growth of Mo5Si3, with solid SiO2 favoured", "575 to 650 °C": "self-limited growth, off the film's composition, with solid SiO2 favoured"}}, "one_simulated_cycle": {"about": "Cycle 5 of rev-vdW-DF2's simulation at 575 °C, on each nm². Only the largest amounts are given.", "doses": [{"dose": "MoO2Cl2", "gases_given_off_less_taken_up": {"MoO2Cl2(g)": -0.29, "SiCl2(g)": 0.18, "SiO(g)": 0.15, "MoOCl2(g)": 0.095, "MoOCl3(g)": 0.01}, "left_after_its_purge": {"O*": 20, "Si*": 17}, "change_in_solids": {"MoSi2(s)": 0.18}}, {"dose": "Si2H6", "gases_given_off_less_taken_up": {"H2(g)": 1.5, "Si2H6(g)": -0.51, "SiO(g)": 0.32}, "left_after_its_purge": {"O*": 20, "Si*": 18}, "change_in_solids": {}}]}, "simulated_window_up_to_400_°C": {"rev-vdW-DF2": "none", "r²SCAN+rVV10": "none", "optB88-vdW": "none", "RPBE": "none", "agreement": "No functional has one.", "rev-vdW-DF2, if every adsorbate crowds every other": "none", "rev-vdW-DF2, if a metal atom can join or leave the film with one halogen, as at a kink": "none"}}